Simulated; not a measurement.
{"formula": "Cd5(BO3)3Cl", "space_group": "Cm", "property": "lattice thermal conductivity", "of": {"temperature_K": 300}, "method": {"name": "harmonic phonons by finite displacements in r²SCAN", "program": "Our DFT code for the forces and phonopy 4.13 for the interpolation, with our own scripts for the force constants and sums", "known_error": "In our tests of r²SCAN, 11 of 136 crystals with a measured structure had an imaginary mode, and in 7 crystals whose lowest mode was at 20i to 73i cm⁻¹, VASP's lay within 9 cm⁻¹ of it."}, "notes": ["Wavevectors q are in the reciprocal axes of the conventional cell.", "The remaining notes are on the crystal's structure and ground state.", "The gap of an oxide of Zn, Cd, In or tetravalent Sn in r²SCAN is often half the real one."], "caution": "Some of these results are doubtful; see the notes after them.", "structure": {"cell": {"a": 8.208, "b": 16.065, "c": 3.487, "beta": 99.17}, "sites": [["Cd", "2a", 0, 0, 0], ["Cd", "4b", 0.0722, 0.3716, 0.2532], ["Cd", "4b", 0.1982, 0.1755, 0.6018], ["B", "2a", 0.332, 0, 0.6603], ["B", "4b", 0.3796, 0.3012, 0.0217], ["O", "2a", 0.1619, 0, 0.564], ["O", "4b", 0.0181, 0.1479, 0.0365], ["O", "4b", 0.2271, 0.3202, 0.8112], ["O", "4b", 0.3892, 0.2278, 0.2287], ["O", "4b", 0.4101, 0.076, 0.7047], ["Cl", "2a", 0.7615, 0, 0.3975]], "relaxed_in": "r²SCAN", "starting_structure": "a measured one from the Crystallography Open Database"}, "values": {"conductivity_W_per_m_K": null}, "ground_state": {"method": "r²SCAN", "program": "our DFT code", "energy_above_hull_meV_per_atom": 4, "magnetic_order": "none"}, "notes_on_the_results": {"notes": ["No conductivity was calculated, since the Boltzmann equation needs every phonon to be real.", "There are imaginary modes at 2 of the 6 wavevectors that were calculated. The lowest calculated mode is 40i cm⁻¹ at q = (0, 0, 1/2). It has 54% of its kinetic energy on O and 45% on Cd. O moves furthest. So the crystal would distort at 0 K, unless zero-point motion prevents it. Heat can make such a structure stable, which harmonic phonons can't show."]}, "run_times": {"this_property": ["Our DFT code, r²SCAN single point (18 atoms, 120 k-points): 94 s on 4 vCPUs (Intel Xeon).", "Our DFT code, r²SCAN single point, 253 runs: from 11 s (18 atoms, 120 k-points) to 75 s (36 atoms, 60 k-points) on 16 vCPUs, summing to 2.5 h.", "Our DFT code, r²SCAN DFPT permittivity and Born charges with their ground state (18 atoms, 81 k-points, further k-points of its own for the field's response): 1.8 min on 16 vCPUs (Intel Xeon).", "phonopy, phonon spectrum and thermal properties from given force constants (18 atoms): 9 s on 4 vCPUs (AMD EPYC).", "phonopy, phonon density of states from given force constants (18 atoms): 4 s on 4 vCPUs (AMD EPYC).", "Together these used 41 vCPU-hours."]}}